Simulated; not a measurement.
{"material": "amorphous LaAlO₃", "defect": "Ta in place of La", "method": "These results are calculated by density functional theory, in the hybrid HSE06 unless a key names another functional. The film is modelled by 6 periodic cells, with no surface, which were chosen from 8 for a low energy and a wide gap. First the learned potential PET-MAD-S 1.6 quenched them from the melt at about 60 K/ps, with springs to keep hot anions from pairing. r²SCAN then aged each by keeping whichever of over 100 local disturbances lowered it, and r²SCAN+rVV10 relaxed it to zero stress. Plain r²SCAN then relaxed its atoms once more. Each site is a random La atom of a cell. The film only relaxes about the defect, and isn't melted or annealed with it, so an impurity that was there during growth may be bonded otherwise. Our plane-wave PAW DFT code relaxed each charge at fixed volume and spin, first in r²SCAN (500 eV) from distorted starts and from the neighbouring charges' structures, and then in HSE06 (450 eV) from the best of those, at the k-point (¼, ¼, ¼), with Γ too for the band edges. Spin–orbit coupling and zero-point motion are left out. Charged cells have Kumagai and Oba's correction, and vertical levels that of Gake et al., both in our own code, with the film's dielectric constants from perturbation theory in r²SCAN, at Γ in one to three of its cells.", "known_error": "In our tests, mostly on vacancies, H and main-group guests in oxides and nitrides, a site's thermodynamic level in HSE06 moved by 0.05 eV in VASP at the same structures (root mean square), by 0.2 in a cell four times as large, and by 0.2 with 60% more starts, which moved a mean of six sites by 0.1. Most hardly moved, and a few by 1 eV or more. Those starts moved HSE06's vertical levels by 0.4 eV, and formation energies in both HSE06 and r²SCAN by 0.2, apart from two sites in Si₃N₄. Where we compared them, HSE06's gaps of such cells lay from about 1.5 eV under measured ones (SiO₂ and AlN) to about 1 over (Nb₂O₅), so whether a level near an edge is in a real film's gap isn't settled.", "check_against_measurements": "In HSE06, eleven vertical levels in amorphous oxides were 0.9 eV from measured absorption, photoemission and detrapping energies (root mean square), which misses our bar of 0.6, though an absorption also has the attraction that these leave out. The error in a change was 1.2 eV, against 2.1 for predicting none. HSE06's thermodynamic levels in two silicate glasses failed against redox potentials in melts: under 80% of pairs were in order, and changes were worse than predicting none. A melt compensates each charge and these cells don't, and the errors follow the defect's charge, by about 1 eV for each unit.", "definitions": "A level is the Fermi level at which two relaxed charges are equal in energy, whatever barrier lies between them. A vertical level keeps the atoms of its first charge, and has no attraction between electron and hole. Each method's edges are its own highest filled and lowest empty levels of the same cell with nothing added. They can be tail states, and they and the film's own traps can lie on the miscoordinated atoms that a fast quench leaves. U is the level at which a charge gains an electron less that at which it loses one. It is given only at sites where every carrier is on or beside the defect, and the spin on the Ta changes in both steps with no bond between anions made or broken, so its mean needn't be the difference of the mean levels. A carrier counts as spread if under about half of it lies in a sphere of 15 atoms' volume. So small a cell can't hold a shallow, hydrogen-like state. A state with no unpaired electron is spin-restricted. Each method has its own state of each charge, which is the lowest that it found, except that one with a spread carrier has to be 0.7 eV lower to count, and one with a carrier trapped elsewhere 0.5 eV. Charges that weren't tried can be lower, as the film itself can trap further carriers. A bond is any contact within 0.45 Å of the covalent radii's sum that no third atom bridges at over 80°. Formation energies have the Fermi level at the method's own valence edge, and exchange atoms with bcc Ta and double hcp La. They leave out what the glass itself gained, where undoing the defect shows a gain. If the Ta held all the change, its formal valence would be the charge plus 3. An atom's spin or share is that in its Voronoi cell.", "charges_tried": ["+2", "+1", "0", "−1"], "site": "2 of 6", "place_angstrom": [7.71, 8.44, 5.52], "bonds_of_the_La_that_was_there_in_r2scan": "O at 2.31, O at 2.48, O at 2.53, O at 2.53, O at 2.54, O at 2.64, O at 2.85, O at 2.98, O at 3.09 Å", "the_host_cells_atoms_by_number_of_bonds_in_r2scan": {"Al": {"4": 21}, "La": {"6": 4, "7": 9, "8": 5, "9": 3}, "O": {"3": 17, "4": 43, "5": 3}}, "structure_before_relaxing_made_from_the_r2scan_host": {"lattice_angstrom": [[11.411, -0.065, 0.473], [-0.072, 11.292, -0.058], [0.481, -0.054, 11.593]], "positions_angstrom": {"Al1": [11.92, 5.52, 1.99], "Al2": [7.65, 8.76, 8.84], "Al3": [3.62, 9.73, 10.02], "Al4": [2.26, 4.85, 5.57], "Al5": [9.8, 1.09, 1.59], "Al6": [4.79, 3.87, 7.69], "Al7": [2.15, 7.43, 3.64], "Al8": [1.24, 0.4, 2.74], "Al9": [10.94, 6.61, 10.83], "Al10": [7.54, 11.59, 9.66], "Al11": [1.24, 2.41, 1.08], "Al12": [5.51, 10.56, 7.52], "Al13": [8.91, 5.59, 6.35], "Al14": [5.72, 2.47, 2.83], "Al15": [5.04, 7.95, 3.65], "Al16": [11.21, 4.38, 7.81], "Al17": [11.03, 9.11, 3.89], "Al18": [5.98, 10.92, 4.45], "Al19": [9.51, 6.64, 3.52], "Al20": [9.07, 0.08, 4.43], "Al21": [2.03, 7.95, 8.75], "La22": [8.03, 2.12, 7.08], "La23": [11.22, 7.58, 7.05], "La24": [10.89, 3.4, 4.6], "La25": [10.33, 2.48, 10.2], "La26": [11.61, 0.79, 6.89], "La27": [2.59, 9.81, 5.88], "La28": [4.68, 11.22, 0.88], "La29": [6.4, 4.93, 4.74], "La30": [2.49, 4.85, 9.91], "La31": [4.94, 7.1, 7.62], "La32": [2.52, 1.21, 9.29], "La33": [8.25, 9.52, 1.08], "La34": [7.91, 5.55, 9.33], "La35": [8.18, 4.66, 1.39], "La36": [4.89, 7.22, 0.02], "La37": [5.85, 3.12, 10.69], "La38": [0.9, 8.65, 0.45], "La39": [3.65, 1.87, 5.25], "La40": [10.57, 10.08, 9.61], "La41": [3.56, 4.71, 2.23], "O42": [9.11, 0.75, 8.87], "O43": [8.82, 0.12, 2.7], "O44": [9.65, 6.81, 5.29], "O45": [10.56, 2.89, 7.22], "O46": [4.68, 3.48, 3.88], "O47": [9.83, 9.89, 4.88], "O48": [9.22, 5.48, -0.69], "O49": [0.68, 5.33, 6.11], "O50": [7.92, 3.22, 9.22], "O51": [4.08, 0.08, 10.56], "O52": [10.43, 5.29, 2.9], "O53": [11.34, 1.49, 2.53], "O54": [7.36, 6.26, 6.75], "O55": [5.52, 7.23, 5.2], "O56": [8.68, 4.12, 5.49], "O57": [3.75, 9.01, 11.64], "O58": [9.81, 11.26, 0.18], "O59": [1.78, 3.25, 4.93], "O60": [10.53, 8.25, 11.41], "O61": [6.6, 7.56, 9.55], "O62": [9.93, 1.41, 5.13], "O63": [9.84, 5.5, 7.81], "O64": [6.07, 9.25, 0.84], "O65": [1.69, 0.32, 4.42], "O66": [11.75, 6.11, 0.35], "O67": [5.41, 0.83, 3.42], "O68": [0.8, 8.3, 4.4], "O69": [10.1, 8.11, 2.78], "O70": [1.58, 6.9, 2.04], "O71": [3.97, 3.02, 9.0], "O72": [4.21, 9.69, 8.34], "O73": [3.37, 7.13, 9.54], "O74": [4.88, 10.88, 5.86], "O75": [2.4, 1.2, 1.7], "O76": [0.5, 7.11, 8.93], "O77": [2.4, 7.83, 7.04], "O78": [4.92, 2.62, 1.3], "O79": [9.18, 8.35, 8.1], "O80": [8.06, 9.93, 10.06], "O81": [2.54, 0.83, 6.97], "O82": [7.84, 6.34, 3.25], "O83": [6.92, 0.94, 11.19], "O84": [3.41, 8.65, 3.8], "O85": [6.45, 0.52, 8.38], "O86": [5.79, 3.03, 6.52], "O87": [11.96, 4.01, 9.31], "O88": [1.6, 2.62, 10.98], "O89": [6.64, 9.19, 7.42], "O90": [9.86, 2.6, 12.53], "O91": [7.56, -0.02, 5.32], "O92": [5.54, 5.1, 8.67], "O93": [6.94, 5.09, 11.51], "O94": [2.67, 5.9, 4.26], "O95": [6.22, 9.33, 3.75], "O96": [4.9, 6.7, 2.41], "O97": [0.39, 9.89, 7.0], "O98": [1.85, 9.47, 9.71], "O99": [3.58, 5.05, -0.03], "O100": [11.72, 0.84, 9.28], "O101": [1.25, 4.02, 1.84], "O102": [11.96, 10.05, 2.72], "O103": [3.56, 4.73, 6.75], "O104": [7.18, 3.36, 3.02], "Ta105": [7.71, 8.44, 5.52]}}, "gap_in_hse06_ev": 5.29, "gap_in_r2scan_ev": 4.23, "levels": [{"charges": "+2/+1", "above_valence_edge_in_hse06_ev": 3.55, "below_conduction_edge_in_hse06_ev": 1.74, "above_valence_edge_in_r2scan_ev": 2.73}, {"charges": "+1/0", "above_valence_edge_in_hse06_ev": 3.54, "below_conduction_edge_in_hse06_ev": 1.76, "above_valence_edge_in_r2scan_ev": 2.87}, {"charges": "0/−1", "above_valence_edge_in_hse06_ev": 4.47, "below_conduction_edge_in_hse06_ev": 0.82, "above_valence_edge_in_r2scan_ev": 3.61}, {"charges": "+2/0", "above_valence_edge_in_hse06_ev": 3.55, "below_conduction_edge_in_hse06_ev": 1.75, "above_valence_edge_in_r2scan_ev": 2.8}], "vertical_levels": [{"from_charge": "+2", "to_charge": "+1", "above_valence_edge_in_hse06_ev": 4.93, "below_conduction_edge_in_hse06_ev": 0.36}, {"from_charge": "+1", "to_charge": "+2", "above_valence_edge_in_hse06_ev": 2.08, "below_conduction_edge_in_hse06_ev": 3.21}, {"from_charge": "+1", "to_charge": "0", "above_valence_edge_in_hse06_ev": 5.48, "below_conduction_edge_in_hse06_ev": -0.18, "notes_on_hse06": ["Here it lies within the conduction band."]}, {"from_charge": "0", "to_charge": "+1", "above_valence_edge_in_hse06_ev": 1.91, "below_conduction_edge_in_hse06_ev": 3.38}, {"from_charge": "0", "to_charge": "−1", "above_valence_edge_in_hse06_ev": 5.65, "below_conduction_edge_in_hse06_ev": -0.35, "notes_on_hse06": ["Here it lies within the conduction band."]}, {"from_charge": "−1", "to_charge": "0", "above_valence_edge_in_hse06_ev": 3.3, "below_conduction_edge_in_hse06_ev": 2.0}], "u_by_charge_in_hse06_ev": {"+1": -0.01, "0": 0.93}, "states_in_hse06": [{"charge": "+2", "unpaired_electrons": 0, "lowest_of_the_charges_tried_at_fermi_levels": "below 3.55 eV", "formation_energy_in_r2scan_ev": -0.5, "correction_included_in_hse06_ev": 0.33, "bonds_of_the_added_Ta": "O at 1.78, O at 1.93, O at 1.97, O at 1.98, O at 2.05 Å", "unpaired_electrons_tried_in_either_method": [0], "starts": {"HSE06": 2, "r²SCAN": 9}, "largest_force_ev_per_angstrom": 0.013, "relaxed_positions_of_atoms_that_moved_over_0.15_angstrom": {"Al1": [11.78, 5.62, 1.99], "Al2": [7.71, 8.65, 8.7], "Al7": [2.26, 7.55, 3.57], "Al9": [10.9, 6.83, 10.92], "Al12": [5.61, 10.45, 7.42], "Al15": [5.1, 8.43, 2.77], "Al17": [11.15, 9.27, 3.93], "Al19": [9.59, 6.8, 3.67], "La24": [10.88, 3.51, 4.7], "La25": [10.22, 2.27, 10.21], "La26": [11.49, 0.64, 6.82], "La28": [4.63, 11.37, 0.87], "La29": [6.24, 4.63, 4.99], "La30": [2.27, 4.73, 10.07], "La31": [4.78, 6.98, 7.76], "La36": [4.81, 6.98, -0.18], "La38": [1.09, 8.69, 0.45], "La39": [3.47, 1.82, 5.13], "O44": [10.13, 6.31, 5.25], "O45": [10.74, 2.91, 7.1], "O47": [10.14, 10.2, 4.98], "O48": [9.03, 5.91, -0.49], "O49": [0.97, 5.38, 6.54], "O52": [10.17, 5.45, 2.71], "O54": [7.56, 6.54, 6.61], "O55": [5.36, 7.1, 5.32], "O56": [8.43, 4.07, 5.67], "O57": [3.93, 8.97, 11.55], "O58": [9.63, 11.38, 0.14], "O59": [1.81, 3.44, 4.82], "O60": [10.66, 8.48, 11.55], "O61": [6.58, 7.48, 9.37], "O62": [9.9, 1.57, 5.07], "O64": [5.93, 9.3, 1.45], "O68": [0.95, 8.44, 4.41], "O69": [10.11, 8.27, 2.93], "O72": [4.46, 9.53, 8.39], "O73": [3.28, 6.96, 9.57], "O75": [2.42, 1.36, 1.79], "O76": [0.43, 7.27, 8.99], "O79": [9.33, 8.26, 8.29], "O80": [7.95, 9.79, 10.03], "O82": [7.84, 6.95, 3.96], "O84": [3.51, 8.8, 3.48], "O85": [6.5, 0.39, 8.32], "O86": [5.74, 2.88, 6.54], "O87": [11.68, 4.0, 9.54], "O89": [6.79, 9.05, 7.06], "O91": [7.6, 0.21, 5.32], "O92": [5.7, 4.97, 8.56], "O94": [2.72, 6.05, 4.29], "O95": [6.27, 9.27, 4.06], "O96": [4.92, 6.76, 2.19], "O101": [1.14, 4.13, 1.78], "O103": [3.81, 4.78, 6.59], "O104": [7.09, 3.52, 3.1], "Ta105": [6.94, 7.93, 5.36]}}, {"charge": "+1", "unpaired_electrons": 1, "carriers": "on or beside the defect", "formation_energy_in_r2scan_ev": 2.23, "correction_included_in_hse06_ev": 0.04, "bonds_of_the_added_Ta": "O at 1.82, O at 2.07, O at 2.17, O at 2.17, O at 2.18, O at 2.31 Å", "atoms_with_most_spin": [{"atom": "Ta105", "spin": 0.69}], "other_minima": [{"uncorrected_energy_over_this_in_hse06_ev": 0.13, "unpaired_electrons": 1}], "unpaired_electrons_tried_in_either_method": [1], "starts": {"HSE06": 4, "r²SCAN": 10}, "largest_force_ev_per_angstrom": 0.018, "relaxed_positions_of_atoms_that_moved_over_0.15_angstrom": {"Al1": [11.84, 5.63, 2.05], "Al2": [7.71, 8.64, 8.75], "Al3": [3.77, 9.75, 9.95], "Al7": [2.32, 7.5, 3.55], "Al9": [10.92, 6.79, 10.89], "Al12": [5.7, 10.38, 7.38], "Al15": [5.2, 8.33, 2.83], "Al17": [11.18, 9.26, 3.9], "Al18": [6.13, 10.89, 4.51], "Al19": [9.42, 6.9, 3.63], "La26": [11.56, 0.65, 6.79], "La29": [6.34, 4.73, 4.85], "La30": [2.34, 4.75, 9.99], "La36": [4.8, 6.99, -0.16], "La38": [1.1, 8.67, 0.4], "O44": [9.34, 7.14, 5.42], "O47": [10.26, 10.28, 4.93], "O48": [9.08, 5.83, -0.52], "O52": [10.33, 5.54, 3.0], "O56": [8.68, 4.27, 5.44], "O57": [3.92, 8.98, 11.53], "O58": [9.64, 11.36, 0.15], "O60": [10.66, 8.44, 11.53], "O62": [9.91, 1.6, 5.09], "O64": [5.92, 9.18, 1.39], "O68": [0.95, 8.36, 4.36], "O69": [10.03, 8.35, 2.9], "O72": [4.48, 9.51, 8.35], "O73": [3.3, 7.0, 9.58], "O79": [9.35, 8.22, 8.4], "O82": [7.68, 6.74, 3.52], "O84": [3.59, 8.74, 3.53], "O85": [6.54, 0.37, 8.28], "O87": [11.78, 4.07, 9.39], "O89": [6.85, 8.98, 7.13], "O91": [7.64, 0.19, 5.33], "O95": [6.42, 9.21, 3.96], "O96": [4.87, 6.68, 2.21], "O98": [2.01, 9.49, 9.66], "O102": [12.13, 10.07, 2.62], "Ta105": [7.14, 7.82, 5.31]}}, {"charge": "0", "unpaired_electrons": 0, "carriers": "on or beside the defect", "lowest_of_the_charges_tried_at_fermi_levels": "above 3.55 eV and below 4.47 eV", "formation_energy_in_r2scan_ev": 5.1, "bonds_of_the_added_Ta": "O at 1.89, O at 1.90, O at 2.00, O at 2.04 Å", "other_minima": [{"uncorrected_energy_over_this_in_hse06_ev": 0.61, "unpaired_electrons": 2}], "unpaired_electrons_tried_in_either_method": [0, 2], "starts": {"HSE06": 2, "r²SCAN": 17}, "largest_force_ev_per_angstrom": 0.035, "relaxed_positions_of_atoms_that_moved_over_0.15_angstrom": {"Al7": [2.3, 7.4, 3.56], "Al13": [8.78, 5.75, 6.22], "Al15": [5.13, 7.94, 2.9], "Al17": [11.33, 9.3, 3.96], "Al18": [6.28, 11.19, 4.63], "Al19": [9.59, 6.88, 3.39], "Al20": [9.27, 0.23, 4.43], "La24": [10.89, 3.64, 4.7], "La25": [10.31, 2.33, 10.25], "La26": [11.62, 0.67, 6.78], "La27": [2.74, 9.72, 5.82], "La29": [6.24, 4.71, 4.84], "La30": [2.28, 4.72, 9.92], "La31": [4.74, 7.03, 7.77], "La33": [8.3, 9.18, 1.5], "La36": [4.71, 6.92, -0.19], "La41": [3.46, 4.51, 2.17], "O44": [9.7, 6.74, 5.13], "O47": [10.3, 10.27, 4.96], "O48": [9.12, 5.71, -0.66], "O53": [11.39, 1.37, 2.36], "O54": [7.23, 6.54, 6.54], "O55": [5.95, 7.08, 4.29], "O56": [8.44, 4.2, 5.55], "O57": [3.93, 8.97, 11.59], "O60": [10.62, 8.35, 11.54], "O61": [6.51, 7.52, 9.41], "O62": [10.24, 1.61, 4.88], "O63": [9.7, 5.52, 7.67], "O64": [5.91, 8.97, 1.65], "O65": [1.84, 0.33, 4.37], "O67": [5.58, 0.82, 3.4], "O68": [1.04, 8.35, 4.43], "O69": [10.38, 8.34, 2.85], "O71": [3.82, 3.01, 8.93], "O72": [4.39, 9.63, 8.41], "O73": [3.24, 7.02, 9.59], "O74": [5.04, 11.04, 5.9], "O75": [2.48, 1.42, 1.74], "O79": [9.27, 8.21, 8.44], "O80": [7.87, 9.84, 10.12], "O81": [2.55, 0.67, 6.92], "O82": [8.18, 6.94, 2.37], "O84": [3.62, 8.57, 3.62], "O87": [11.7, 4.08, 9.37], "O89": [6.89, 9.29, 7.27], "O91": [7.8, 0.58, 5.35], "O95": [6.8, 9.57, 4.23], "O96": [4.62, 6.48, 2.04], "O99": [3.52, 4.84, -0.13], "O101": [1.14, 4.03, 1.74], "O102": [12.32, 10.08, 2.7], "O103": [3.61, 4.88, 6.75], "O104": [7.11, 3.55, 3.03], "Ta105": [6.78, 8.22, 5.55]}}, {"charge": "−1", "unpaired_electrons": 1, "carriers": "on or beside the defect", "lowest_of_the_charges_tried_at_fermi_levels": "above 4.47 eV", "formation_energy_in_r2scan_ev": 8.71, "correction_included_in_hse06_ev": 0.14, "bonds_of_the_added_Ta": "O at 1.91, O at 2.04, O at 2.05, O at 2.13 Å", "atoms_with_most_spin": [{"atom": "Ta105", "spin": 0.73}], "other_minima": [{"uncorrected_energy_over_this_in_hse06_ev": 0.84, "unpaired_electrons": 3}], "unpaired_electrons_tried_in_either_method": [1, 3], "starts": {"HSE06": 3, "r²SCAN": 16}, "largest_force_ev_per_angstrom": 0.016, "relaxed_positions_of_atoms_that_moved_over_0.15_angstrom": {"Al7": [2.35, 7.43, 3.54], "Al13": [8.75, 5.76, 6.24], "Al15": [5.25, 8.1, 2.99], "Al17": [11.34, 9.28, 3.95], "Al18": [6.15, 11.09, 4.54], "Al19": [9.57, 6.89, 3.4], "Al20": [9.22, 0.15, 4.44], "La24": [10.85, 3.58, 4.72], "La26": [11.61, 0.63, 6.78], "La27": [2.8, 9.69, 5.81], "La29": [6.24, 4.7, 4.88], "La30": [2.31, 4.76, 9.95], "La31": [4.8, 7.02, 7.77], "La33": [8.3, 9.16, 1.43], "La36": [4.76, 7.03, -0.12], "O47": [10.33, 10.26, 4.94], "O48": [9.13, 5.66, -0.68], "O54": [7.18, 6.41, 6.67], "O55": [5.97, 6.98, 4.3], "O56": [8.48, 4.19, 5.54], "O57": [3.89, 9.02, 11.59], "O60": [10.6, 8.33, 11.52], "O62": [10.04, 1.59, 4.99], "O63": [9.72, 5.52, 7.67], "O64": [5.93, 8.92, 1.47], "O68": [1.06, 8.35, 4.42], "O69": [10.4, 8.32, 2.84], "O71": [3.8, 3.01, 8.94], "O72": [4.39, 9.64, 8.4], "O73": [3.25, 7.06, 9.62], "O74": [4.98, 11.07, 5.9], "O75": [2.46, 1.37, 1.69], "O79": [9.29, 8.2, 8.47], "O80": [7.9, 9.86, 10.13], "O81": [2.53, 0.68, 6.93], "O82": [8.19, 6.94, 2.34], "O84": [3.62, 8.64, 3.62], "O87": [11.74, 4.07, 9.37], "O89": [6.91, 9.28, 7.3], "O91": [7.71, 0.33, 5.32], "O95": [6.33, 9.44, 4.01], "O96": [4.6, 6.62, 2.11], "O99": [3.53, 4.9, -0.1], "O102": [12.3, 10.08, 2.68], "O104": [7.09, 3.54, 3.02], "Ta105": [6.69, 8.19, 5.59]}}]}